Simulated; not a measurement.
{"formula": "Sr2GeSbAs", "space_group": "P2_1/m", "property": "Bader charges", "method": {"name": "r²SCAN+rVV10, with Bader's analysis of the density", "program": "our DFT code", "known_error": "In our tests on over 100 crystals, our DFT code's and VASP's mean charges of an element differed by 0.01 e in the median, and by about 0.3 e at most, in perchlorates, where our DFT code's match a calculation with all the electrons."}, "notes": ["A Bader charge is not an oxidation state: in a salt it's usually smaller, and in an alloy it also counts how the atoms share the space.", "Our own script averages the atoms' charges, and gives any maximum of the density on a bond between two like atoms of a non-metal or metalloid to those atoms.", "Electrons between the atoms, as in an electride, count as an atom's unless the density has a maximum there.", "The values leave out spin–orbit coupling."], "caution": "The crystal's structure or ground state is in some doubt; see the notes after the results.", "structure": {"cell": {"a": 7.408, "b": 4.411, "c": 10.077, "beta": 107.03}, "sites": [["Sr", "2e", 0.231, 0.25, 0.4026], ["Sr", "2e", 0.2329, 0.25, -0.0173], ["Ge", "2e", 0.5041, 0.25, 0.8049], ["Sb", "2e", 0.699, 0.25, 0.328], ["As", "2e", 0.8312, 0.25, 0.8106]], "relaxed_in": "r²SCAN+rVV10", "starting_structure": "a calculated one from the Alexandria database"}, "values": {"mean_charges_e": {"Sr": 1.42, "Ge": -0.32, "Sb": -1.02, "As": -1.49}, "mean_basin_volumes_Å3": {"Sr": 21.3, "Ge": 26.7, "Sb": 49.8, "As": 38.3}}, "ground_state": {"method": "r²SCAN+rVV10", "program": "our DFT code", "energy_above_hull_meV_per_atom": 103, "magnetic_order": "none"}, "notes_on_the_results": {"notes": ["The remaining notes are on the crystal's structure and ground state.", "The crystal's relaxation moved far from the starting structure."]}, "run_times": {"this_property": ["Our DFT code, r²SCAN+rVV10 single point with Bader charges (10 atoms, 280 k-points): 21 s on 16 vCPUs (AMD EPYC)."]}}